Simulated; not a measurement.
{"formula": "FrAuBr3", "space_group": "I4/mmm", "property": "spin–orbit splittings at the band edges", "method": {"name": "r²SCAN with spin–orbit coupling", "program": "dft", "known_error": "In our tests on 11 semiconductors with no atom heavier than tellurium, r²SCAN's split-off energies were typically 5% under the measured ones (in Carrier and Wei, arXiv:cond-mat/0403409), while its gaps are usually too narrow, and its spin splittings have had only one test against measurement (Sakano et al., arXiv:1205.3005)."}, "notes": ["The bands, and so the gap, were made self-consistent with spin–orbit coupling, with no atom moved.", "The crystal has an inversion, which with time reversal keeps every level twofold, so no band's spins are split.", "Coordinates of k are in the reciprocal axes of the conventional cell.", "The remaining notes are on the crystal's structure and ground state.", "Nearly all the compounds of Fr from which the hull is built are copies of like elements' compounds, so a missing competing phase is likelier than usual."], "caution": "The crystal's structure or ground state is in some doubt; see the notes after the results.", "values": {"r²SCAN_gap_without_the_coupling_eV": 0.51, "r²SCAN_gap_with_the_coupling_eV": 0.49, "valence_top_at": "near k = (0.41, 0, 0)", "conduction_bottom_at": "near k = (0.49, 0, 0)", "valence_spin_splitting_meV": 0, "valence_spin_splitting_coefficient_α_eV_Å": 0, "conduction_spin_splitting_meV": 0, "conduction_spin_splitting_coefficient_α_eV_Å": 0}, "structure": {"cell": {"a": 7.718, "c": 11.334}, "sites": [["Fr", "4d", 0, 0.5, 0.25], ["Au", "2a", 0, 0, 0], ["Au", "2b", 0, 0, 0.5], ["Br", "4e", 0, 0, 0.2158], ["Br", "8h", 0.2716, 0.2716, 0]], "relaxed_in": "r²SCAN+rVV10", "starting_structure": "a guess, made by putting other elements into another crystal's structure, with its cell estimated from like compounds, by learned potentials and a fit to DFT's volumes"}, "ground_state": {"method": "r²SCAN+rVV10", "program": "dft", "energy_above_hull_meV_per_atom": 0, "magnetic_order": "none"}, "notes_on_the_results": {"notes": ["Without the coupling, neither edge is a threefold level that lies clear of the other bands, so no split-off energy is given.", "The remaining notes are on the crystal's structure and ground state.", "In our tests on compounds of Rh, Ir, Pd, Pt or Au with oxygen or a halogen, so narrow a gap in r²SCAN+rVV10 was typically 45 to 65% narrower than HSE06's, which may itself be too wide."]}, "run_times": {"this_property": ["r²SCAN single point, 2 runs (10 atoms): 14 s (3×3×3 k-mesh) and 25 s (5×5×5 k-mesh) on 4 vCPUs (Intel Xeon).", "r²SCAN single point with band energies, 3 runs (10 atoms, 75 k-points): from 33 s (bands at 33 k-points) to 76 s (bands at 60 k-points) on 4 vCPUs (Intel Xeon), summing to 2.6 min.", "r²SCAN+SOC single point with band energies (10 atoms, 75 k-points, with a search for the band edges over many further k-points): 2.9 min on 16 vCPUs (Intel Xeon).", "Together these used 60 vCPU-minutes."]}}